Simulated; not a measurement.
{"formula": "GaAlO3", "space_group": "R32", "property": "barrier to an ion's migration", "of": {"ion": "O", "charge": -2, "mechanism": "vacancy", "path": "the easiest"}, "method": {"name": "HSE06 in a supercell, on paths from nudged elastic bands in the learned potential PET-MAD", "program": "Our DFT code, with UPET 0.3.1 and ASE 3.30 for the paths", "known_error": "In our tests on 21 barriers of charged defects in insulators, nearly all of them vacancies, HSE06 missed the measured one by 0.16 eV on average and was too low in 17, where r²SCAN missed by 0.13 eV."}, "notes": ["The barrier is the least energy, above the lowest form of one isolated vacancy, at which the hops that were found join into an endless path. The energy to make the vacancy, its binding to other defects, and zero-point motion are left out.", "The supercell has 80 atoms and repeats every 9.8 Å, with the crystal's lattice held. The vacancy is made by removing O²⁻, against a uniform background charge, so no polaron goes with it. The lattice is r²SCAN's, and HSE06's own could give another barrier. The potential has no notion of charge, so its own energies may be those of another charge.", "The potential's own figures come from structures that the learned potential PET-MAD relaxed and DFT didn't. The potential was trained on r²SCAN, and has no notion of charge.", "HSE06 samples the supercell's whole zone with one special k-point.", "Within one search, any second potential only recalculates the energies, with no atom moved, and its figures aren't given here.", "An element's sites are numbered in the order in which the structure lists them.", "The search follows a limited number of forms and hops, and can miss a lower path.", "Fixed settings of the search for hops, unless a run says otherwise: BFGS relaxes the defect's forms to 0.015 eV/Å or for 150 steps, whichever comes first. Each hop is first relaxed halfway along, in up to 5 of the roomiest ways past the atoms in between. Only hops that may bear on a barrier, and a few more, get a band, by one of those ways. Another way gets one only if its middle lies below that band's top, so a lower way can be missed. A band starts with 5 to 9 images between its ends, and has springs of 1 eV/Å² and the improved tangent. FIRE moves it to 0.3 eV/Å or for 25 steps, and then, with its top image climbing and looser limits for the others, to 0.04 eV/Å or for 80 steps. A band that passes a resting place is split there. A top image that hasn't settled is then moved on its own, by BFGS. A hop is given up if its ends relax to other places, if over 0.12 eV/Å is left on its top image, or if an atom jumps over 2.2 Å between images. In a larger cell BFGS relaxes each form and saddle to 0.01 eV/Å or for 110 steps, with a saddle kept from moving along its band. Any band still running 120 minutes into the search is stopped, and so is any relaxation at 180 minutes.", "Fixed settings of DFT's correction of a hop: it takes up to 10 quasi-Newton steps, which start from the potential's force constants and move no atom over 0.2 Å. They end once the next is predicted to change the energy by under 0.02 eV, or 0.06 after the last that is allowed, and that change is added. A saddle whose first forces reach 0.15 eV/Å (rms) is also tested by a step off it, if any step is left. HSE06 takes its own such steps after the semilocal functional's, from that one's geometry and force constants wherever it has settled the cell.", "The remaining notes are on the crystal's structure and ground state.", "The gap in r²SCAN is typically 20 to 30% too narrow, by our tests."], "caution": "Some of these results are doubtful; see the notes after them.", "structure": {"cell": {"a": 4.876, "c": 13.212}, "sites": [["Ga", "6c", 0, 0, 0.1043], ["Al", "6c", 0, 0, 0.3971], ["O", "9d", 0.3165, 0, 0], ["O", "9e", 0.7055, 0, 0.5]], "relaxed_in": "r²SCAN", "starting_structure": "an ordered model of a disordered alloy, made by putting other elements into a structure from the Materials Project or the Crystallography Open Database and relaxing it with the learned potential PET-OMat"}, "values": {"barrier_eV": 1.6, "hops_calculated_in_DFT": [{"between": "O2 and O1", "length_Å": 2.73, "saddle_above_the_lowest_form_eV": 1.6}, {"between": "O2 and O1", "length_Å": 2.83, "direction": "along ⟨201⟩", "saddle_above_the_lowest_form_eV": 1.75}, {"between": "O2 and O1", "length_Å": 2.67, "saddle_above_the_lowest_form_eV": 1.8}], "energy_above_the_lowest_form_eV": {"O2": 0.0, "O1": 0.18}, "neighbours_of_the_moving_ion": {"at_the_limiting_saddle": "1 Al at 1.79 Å and 1 Ga at 2.08 Å", "nearest_other_atom_there": "Al at 2.32 Å", "nearest_Al_there_had_they_not_moved": "1.67 Å", "nearest_Al_when_it_is_on_its_lattice_site": "2 at 1.87 Å"}, "by_the_learned_potential_alone": {"barrier_without_size_correction_eV": null, "energies_along_the_limiting_hop_without_size_correction_eV": [0.0, 0.79, 1.63, 2.42, 2.01, 1.32, 0.95], "limiting_hop_bows_by_Å": 0.4}}, "ground_state": {"method": "r²SCAN", "program": "our DFT code", "energy_above_hull_meV_per_atom": 20, "magnetic_order": "none"}, "repeats": [{"of": "a search for hops corrected in HSE06", "report": ["Where the record gives no value, any figure that this repeat has for it isn't a value either.", "Barrier for O by vacancies, with the same supercell's vacancy and saddle calculated again in HSE06 by VASP, and not relaxed again: 1.59 eV. Whether the vacancy gives up its charge to the crystal's bands was tested only in our DFT code.", "Only the energies of the lowest vacancy and the limiting saddle were repeated, at one k-point, on our DFT code's structures. The hops, and any correction for the cell's size, come from structures that the potential relaxed and DFT didn't."]}], "notes_on_the_results": {"notes": ["As the potential relaxes it in this supercell, without DFT, the vacancy is lowest at O2. It is 0.94 eV higher at O1. As DFT relaxed O2, an atom moved 0.8 Å, so its energy may be another form's.", "The path that was followed crosses the crystal along c. With other hops, which only the potential followed here and puts no higher than the limiting one, a path crosses the crystal in all three directions.", "The barrier isn't corrected for the strain between the defect and its periodic copies, which is often worth 0.1 eV. The potential's correction, from a cell of 320 atoms (14.3 Å), wasn't applied, since the potential misses HSE06's energy for a form or saddle here by over 0.2 eV. By a sum over point charges, the charge's interaction with its copies makes the barrier too high by about 0.5 eV divided by the static permittivity, which wasn't calculated.", "For comparison, r²SCAN by our DFT code puts the limiting saddle 1.60 eV above the same form of the vacancy, in the same supercell, where HSE06 has 1.60.", "On the vacancy and the saddle as r²SCAN had relaxed them, HSE06 found forces of 0.07 and 0.03 eV/Å (rms), for which the change from relaxing, under 0.02 eV, was only estimated.", "Of 8 candidate hops, the potential has a finished band for 7. With no correction for the cell's size, it has the limiting hop's top at 2.42 eV. The lowest hops that this calculation left to the potential are one from O2 to O2, of 2.49 Å along ⟨1 −1 0⟩, with its top at 1.80 eV; one from O1 to O1, of 2.67 Å along ⟨1 −1 0⟩, at 2.38 eV; one from O1 to O1, of 2.89 Å along ⟨1 −1 0⟩, at 3.41 eV.", "HSE06's barrier was sought only for the easiest path. In the semilocal functional, the easiest path takes 1.60 eV, and joining hops into one network in all three directions takes 1.60 eV, by a calculation that rests partly on structures which only the potential relaxed.", "The potential's own barrier has no value, since the vacancy's forms shift against each other by 1.63 eV between supercells of 80 and 320 atoms. Taken as they stand, its energies give 2.42 eV in this supercell."]}, "run_times": {"this_property": ["Our DFT code, HSE06 single point, 6 runs: from 8 s (10 atoms, 50 k-points) to 36 s (79 atoms, 1 k-point, charged cell) on 16 vCPUs (AMD EPYC), summing to 2.7 min.", "Our DFT code, r²SCAN single point, 19 runs: from 6 s (10 atoms, 50 k-points) to 21 s (79 atoms, 1 k-point, charged cell) on 4 vCPUs (AMD EPYC), summing to 5.8 min.", "The learned potential PET-MAD, relaxations and nudged elastic bands for a vacancy's hops, then single points of the smaller cell in PET-OMat (79 atoms, at least 7 paths, minima and saddles relaxed again with 319 atoms): 4.9 min on 16 vCPUs (AMD EPYC).", "The learned potential PET-MAD, finite-difference Hessian to precondition DFT's steps, 5 runs (79 atoms): 75 s to 1.7 min each on 4 vCPUs (AMD EPYC), summing to 7.7 min.", "Together these used 2.9 vCPU-hours."]}}